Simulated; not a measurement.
{"formula": "Rb3AlH6", "space_group": "Fm-3m", "property": "orbital make-up of the electronic states", "method": {"name": "r²SCAN, with Löwdin's projections of the states", "program": "our DFT code", "known_error": "In our tests on 61 crystals, our DFT code and VASP agreed within 0.05 eV on a centre and 1 point on a share nine times in ten, but another choice of orbitals often changes a share by 10 to 60% of itself, and typically moves a centre by 0.1 eV, or by 0.3 for an early metal's d and 0.7 for a metal's p."}, "notes": ["Our DFT code projects the states on free atoms' orbitals, made orthogonal by Löwdin's method, and our own script averages over energy, so counts and shares are approximate.", "A shell's centre is the mean energy of the middle 80% of its filled states, over all its element's atoms, and its marks are the means around their 10% and 90% points. Its count includes its share of the bonds, so a formally empty shell has one too.", "Energies are from the valence-band top, and states are counted down to −12 eV, or −17 for Rb 4p and Al 3p. A shell may have gaps between its marks, so its centre is a mean and needn't be a level. Weight in a distant band can pull a mark far out, and the centre too.", "The shares of the highest filled and the lowest empty state are means over any states that are degenerate with them. Those within 0.3 eV can differ, since a flatter band nearby can outweigh that state.", "These states are calculated without spin–orbit coupling, which would split Rb 4p.", "The remaining notes are on the crystal's structure and ground state.", "The gap in r²SCAN is typically 20 to 30% too narrow, by our tests."], "caution": "Some of these results are doubtful; see the notes after them.", "values": {"filled_shells": {"Rb 4p": {"electrons_per_atom": 6.0, "centre_eV": -10.81, "lower_mark_eV": -11.1, "upper_mark_eV": -10.5}, "Al 3p": {"electrons_per_atom": 2.2, "centre_eV": -2.24, "lower_mark_eV": -3.0, "upper_mark_eV": -2.1}, "H 1s": {"electrons_per_atom": 1.4, "centre_eV": -1.61, "lower_mark_eV": -4.9, "upper_mark_eV": -0.1}}, "shares_within_0.3_eV_of_the_valence_band_top_percent": {"H 1s": 95, "the rest": 5}, "shares_within_0.3_eV_of_the_conduction_band_bottom_percent": {"H 1s": 1, "the rest": 99}, "shares_of_the_highest_filled_state_percent": {"H 1s": 95, "the rest": 4}, "shares_of_the_lowest_empty_state_percent": {"the rest": 100}}, "structure": {"cell": {"a": 8.805}, "sites": [["Rb", "4a", 0, 0, 0], ["Rb", "8c", 0.25, 0.25, 0.25], ["Al", "4b", 0.5, 0.5, 0.5], ["H", "24e", 0.2995, 0, 0]], "relaxed_in": "r²SCAN", "starting_structure": "a calculated one from the Alexandria database"}, "ground_state": {"method": "r²SCAN", "program": "our DFT code", "energy_above_hull_meV_per_atom": 10, "magnetic_order": "none"}, "notes_on_the_results": {"notes": ["The highest energy at which Rb 4p holds most of the states is −10.42 eV, and the next band begins 4.55 eV above that.", "The rest of the states lies in shells that aren't named, such as most elements' outer s, or in no orbital, as between the atoms. At the conduction-band bottom it is so large that the named shells are a poor description. Most metals' empty p shells aren't projected on, so their neighbours' counts and shares take in part of that weight.", "The remaining notes are on the crystal's structure and ground state.", "Learned potentials relaxed some other structures of this formula and put them higher, and DFT didn't calculate them, so one may still be lower."]}, "run_times": {"this_property": ["Our DFT code, r²SCAN single point with density of states (10 atoms, 5×5×5 k-mesh, 11×11×11 k-mesh for the density of states): 4 s on 16 vCPUs (Intel Xeon)."]}}